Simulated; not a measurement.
{"formula": "ZnSn2Se4", "space_group": "C2", "property": "Bader charges", "method": {"name": "r²SCAN+rVV10, with Bader's analysis of the density", "program": "our DFT code", "known_error": "In our tests on over 100 crystals, our DFT code's and VASP's mean charges of an element differed by 0.01 e in the median, and by about 0.3 e at most, in perchlorates, where our DFT code's match a calculation with all the electrons."}, "notes": ["Sites are numbered by element in the order of the structure's list, and are given only where an element's atoms differ by 0.05 e or more.", "A Bader charge is not an oxidation state: in a salt it's usually smaller, and in an alloy it also counts how the atoms share the space.", "Our own script averages the atoms' charges, and gives any maximum of the density on a bond between two like atoms of a non-metal or metalloid to those atoms.", "The values leave out spin–orbit coupling."], "caution": "The crystal's structure or ground state is in some doubt; see the notes after the results.", "values": {"mean_charges_e": {"Zn": 0.81, "Sn": 1.09, "Se": -0.75}, "charges_of_unlike_sites_e": {"Sn1": 0.95, "Sn2": 1.22}, "mean_basin_volumes_Å3": {"Zn": 14.9, "Sn": 23.5, "Se": 34.3}}, "structure": {"cell": {"a": 8.092, "b": 9.977, "c": 6.256, "beta": 127.75}, "sites": [["Zn", "2a", 0, 0, 0], ["Sn", "2b", 0, 0.2877, 0.5], ["Sn", "2b", 0, 0.749, 0.5], ["Se", "4c", 0.2312, 0.8726, 0.9487], ["Se", "4c", 0.2304, 0.0944, 0.4684]], "relaxed_in": "r²SCAN+rVV10", "starting_structure": "a calculated one from the Alexandria database"}, "ground_state": {"method": "r²SCAN+rVV10", "program": "our DFT code", "energy_above_hull_meV_per_atom": 112, "magnetic_order": "none"}, "notes_on_the_results": {"notes": ["The remaining notes are on the crystal's structure and ground state.", "In r²SCAN+rVV10, a gap as narrow as this crystal's is often half the real one, or less."]}, "run_times": {"this_property": ["Our DFT code, r²SCAN+rVV10 single point with Bader charges (7 atoms, 192 k-points): 30 s on 4 vCPUs (AMD EPYC)."]}}